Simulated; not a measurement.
{"formula": "VO2", "space_group": "P4/ncc", "property": "Raman spectrum", "method": {"name": "harmonic modes at Γ, from force constants by displacements in r²SCAN+U", "program": "The DFT code, with our own scripts for the modes and their symmetries", "known_error": "In our tests on 11 magnets with a gap, ten of them with a U, half of 62 measured Raman lines were met within 1.2%, and nine in ten within 3.8%."}, "notes": ["Only a few kinds of bond are examined in naming a mode's motion, so it may also stretch others.", "Scattering by magnons is left out.", "The remaining notes are on the crystal's structure and ground state.", "r²SCAN+U can choose the wrong magnetic order, or give one to a crystal that really has none.", "A U can give moments to a compound with one d electron that really has none, as it does the metal SrVO₃, and VO₂, whose ions really pair."], "caution": "The crystal's structure or ground state is in some doubt; see the notes after the results.", "structure": {"origin_choice": 2, "cell": {"a": 8.463, "c": 7.63}, "sites": [["V", "16g", 0.0475, 0.7272, 0.1256], ["O", "16g", 0.0905, 0.0889, 0.3757], ["O", "16g", 0.0981, 0.744, 0.3756]], "relaxed_in": "r²SCAN+U (U = 1 eV on V)", "starting_structure": "a calculated one from the Materials Project"}, "values": {"lines_allowed_by_symmetry": 45, "strongest_line_cm-1": null, "strongest_line_percent_of_area": null, "strongest_line_efficiency_1e-9_per_cm_per_sr": null, "total_efficiency_1e-9_per_cm_per_sr": null, "lines": [{"frequency_cm-1": 123, "symmetry": "B1g", "kinetic_energy_and_motion": "V 72%, O 28%"}, {"frequency_cm-1": 145, "symmetry": "Eg", "kinetic_energy_and_motion": "V 59%, O 41%"}, {"frequency_cm-1": 148, "symmetry": "B1g", "kinetic_energy_and_motion": "O 70%, V 30%"}, {"frequency_cm-1": 159, "symmetry": "A1g", "kinetic_energy_and_motion": "V 82%, O 18%"}, {"frequency_cm-1": 168, "symmetry": "Eg", "kinetic_energy_and_motion": "O 50%, V 50%"}, {"frequency_cm-1": 179, "symmetry": "B1g", "kinetic_energy_and_motion": "O 62%, V 38%"}, {"frequency_cm-1": 182, "symmetry": "B2g", "kinetic_energy_and_motion": "O 67%, V 33%"}, {"frequency_cm-1": 190, "symmetry": "Eg", "kinetic_energy_and_motion": "V 62%, O 38%"}, {"frequency_cm-1": 211, "symmetry": "B2g", "kinetic_energy_and_motion": "V 57%, O 43%"}, {"frequency_cm-1": 213, "symmetry": "Eg", "kinetic_energy_and_motion": "O 78%, V 22%"}, {"frequency_cm-1": 224, "symmetry": "A1g", "kinetic_energy_and_motion": "V 57%, O 43%"}, {"frequency_cm-1": 234, "symmetry": "B1g", "kinetic_energy_and_motion": "O 77%, V 23%"}, {"frequency_cm-1": 241, "symmetry": "Eg", "kinetic_energy_and_motion": "O 54%, V 46%"}, {"frequency_cm-1": 269, "symmetry": "B2g", "kinetic_energy_and_motion": "O 100%"}, {"frequency_cm-1": 290, "symmetry": "Eg", "kinetic_energy_and_motion": "O 85%"}, {"frequency_cm-1": 305, "symmetry": "Eg", "kinetic_energy_and_motion": "O 64%, V 36%"}, {"frequency_cm-1": 313, "symmetry": "B2g", "kinetic_energy_and_motion": "V 67%, O 33%"}, {"frequency_cm-1": 314, "symmetry": "A1g", "kinetic_energy_and_motion": "O 53%, V 47%"}, {"frequency_cm-1": 320, "symmetry": "Eg", "kinetic_energy_and_motion": "V 75%, O 25%"}, {"frequency_cm-1": 323, "symmetry": "Eg", "kinetic_energy_and_motion": "O 75%, V 25%"}, {"frequency_cm-1": 347, "symmetry": "B1g", "kinetic_energy_and_motion": "V 51%, O 49%"}, {"frequency_cm-1": 352, "symmetry": "Eg", "kinetic_energy_and_motion": "O 65%, V 35%"}, {"frequency_cm-1": 363, "symmetry": "A1g", "kinetic_energy_and_motion": "O 60%, V 40%"}, {"frequency_cm-1": 368, "symmetry": "A1g", "kinetic_energy_and_motion": "O 97%"}, {"frequency_cm-1": 373, "symmetry": "Eg", "kinetic_energy_and_motion": "O 77%, V 23%"}, {"frequency_cm-1": 409, "symmetry": "Eg", "kinetic_energy_and_motion": "O 76%, V 24%"}, {"frequency_cm-1": 412, "symmetry": "B2g", "kinetic_energy_and_motion": "V 84%, O 16%"}, {"frequency_cm-1": 419, "symmetry": "B1g", "kinetic_energy_and_motion": "O 65%, V 35%"}, {"frequency_cm-1": 433, "symmetry": "A1g", "kinetic_energy_and_motion": "O 58%, V 42%"}, {"frequency_cm-1": 463, "symmetry": "B2g", "kinetic_energy_and_motion": "O 79%, V 21%"}, {"frequency_cm-1": 466, "symmetry": "Eg", "kinetic_energy_and_motion": "O 55%, V 45%"}, {"frequency_cm-1": 501, "symmetry": "B2g", "kinetic_energy_and_motion": "O 87%"}, {"frequency_cm-1": 504, "symmetry": "Eg", "kinetic_energy_and_motion": "O 72%, V 28%"}, {"frequency_cm-1": 509, "symmetry": "B1g", "kinetic_energy_and_motion": "O 82%, V 18%; stretches V–O"}, {"frequency_cm-1": 517, "symmetry": "A1g", "kinetic_energy_and_motion": "O 100%"}, {"frequency_cm-1": 518, "symmetry": "B1g", "kinetic_energy_and_motion": "O 83%, V 17%; stretches V–O"}, {"frequency_cm-1": 564, "symmetry": "Eg", "kinetic_energy_and_motion": "O 89%; stretches V–O"}, {"frequency_cm-1": 630, "symmetry": "A1g", "kinetic_energy_and_motion": "O 97%; stretches V–O"}, {"frequency_cm-1": 645, "symmetry": "B2g", "kinetic_energy_and_motion": "O 95%; stretches V–O"}, {"frequency_cm-1": 651, "symmetry": "Eg", "kinetic_energy_and_motion": "O 96%; stretches V–O"}, {"frequency_cm-1": 843, "symmetry": "A1g", "kinetic_energy_and_motion": "O 73%, V 27%; stretches V–O"}, {"frequency_cm-1": 866, "symmetry": "Eg", "kinetic_energy_and_motion": "O 82%, V 18%; stretches V–O"}, {"frequency_cm-1": 877, "symmetry": "Eg", "kinetic_energy_and_motion": "O 80%, V 20%; stretches V–O"}, {"frequency_cm-1": 884, "symmetry": "B1g", "kinetic_energy_and_motion": "O 84%, V 16%; stretches V–O"}, {"frequency_cm-1": 906, "symmetry": "B2g", "kinetic_energy_and_motion": "O 82%, V 18%; stretches V–O"}], "optical_modes_by_where_symmetry_allows_them": {"Raman": "9A1g + 9B1g + 9B2g + 18Eg", "infrared": "8A2u + 17Eu", "neither Raman nor infrared": "9A1u + 9A2g + 9B1u + 9B2u"}}, "ground_state": {"method": "r²SCAN+U", "program": "dft", "energy_above_hull_meV_per_atom": 15, "magnetic_order": "antiferromagnetic"}, "notes_on_the_results": {"notes": ["The lines' areas aren't calculated. The DFT code gives a magnet's only in a GGA, and in PBEsol without a U this one has no gap, or almost none.", "A separate calculation of its harmonic spectrum, by frozen waves, found no imaginary mode at its own wavevectors.", "The remaining notes are on the crystal's structure and ground state.", "The crystal lies 15 meV per atom above another structure of this formula, one from our own calculations in space group P2_1/c.", "Another structure of this formula, a measured one (COD 3000344) in space group P2_1/c, lies 6 meV per atom below the crystal."]}, "run_times": {"this_property": ["r²SCAN+U finite-difference Γ-point phonons with their ground state (48 atoms, 54 k-points, spin-polarised): 77 min on 16 vCPUs (AMD EPYC).", "PBEsol single point (48 atoms, 3×3×3 k-mesh, spin-polarised): 9 s on 16 vCPUs (Intel Xeon).", "Together these used 21 vCPU-hours."]}}